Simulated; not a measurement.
{"formula": "NaHf2(AsO4)3", "space_group": "R-3c", "property": "point defect", "of": {"defect": "Mg on Na's site"}, "method": {"name": "r²SCAN supercell at one k-point, searched from several starting structures in PBEsol, corrected for its size, and set against HSE06's band edges", "program": "VASP 6.6.1, with our DFT code for the band edges and the permittivity, and pydefect 0.10.1 for the correction"}, "notes": ["Charges from +1 to −1 were calculated, in a supercell of 108 atoms whose images lie 9.3 Å apart. There, at one mean-value k-point, away from Γ, VASP relaxed eleven defect structures with PBEsol, and then, with r²SCAN, the best at each charge that the defect held. A relaxation stops, often at its first step in the second functional, once it is predicted to gain under 4 meV more in the first or 8 meV in the second, and that gain is counted. One that runs out of steps may have up to 50 meV left. The size correction (after Kumagai and Oba) uses a static permittivity of 8.4 to 9.5 by axis.", "This Mg has its usual valence at a charge of +1, so at −1 the last electrons may be trapped on the host's atoms beside it, or lie in its own 3s shell. Only the nearest neighbours are listed, so longer bonds may be left out. HSE06 often makes so wide a gap too narrow, by a few tenths of an eV or, in the widest, by over 2 eV, so levels may lie further from one edge or both than is given, and one just inside the true gap may be missed. The edges' error also passes into the formation energies of charged states, and of those with a shallow or localised carrier.", "The remaining notes are on the crystal's structure and ground state.", "The gap in r²SCAN is typically 20 to 30% too narrow, by our tests."], "structure": {"cell": {"a": 9.168, "c": 22.932}, "sites": [["Na", "6b", 0, 0, 0], ["Hf", "12c", 0, 0, 0.1426], ["As", "18e", 0.2909, 0, 0.25], ["O", "36f", 0.0111, 0.1923, 0.1902], ["O", "36f", 0.0227, 0.1838, 0.9166]], "relaxed_in": "r²SCAN", "starting_structure": "a calculated one from the Materials Cloud three-dimensional crystals database, as copied in the data set Massive Atomic Diversity"}, "values": {"host_band_gap_eV": 6.2, "stable_charges": [1, -1], "transition_levels": [{"charges": "+1/-1", "above_valence_band_eV": 4.22, "below_conduction_band_eV": 1.97}], "formation_energy_with_fermi_level_at_valence_band_top_eV": {"+1": -1.88, "0": 2.75, "-1": 6.57}, "formation_energy_with_fermi_level_in_mid_gap_eV": 1.22, "growth_for_these_energies": {"favours_the_defect": "most", "chemical_potentials_from_elements_at_0_K_eV": {"Mg": -4.93, "Na": -3.32}, "in_equilibrium_with": ["solid Hf₂O(AsO₄)₂ (structure by analogy)", "solid As₂O₃ from the Materials Project", "solid NaMg₄(AsO₄)₃ from the Materials Project"]}, "capture_of_a_carrier": {"charge_before": -1, "captures": "hole", "zero_phonon_line_eV": 3.81, "relaxation_energy_eV": 1.64, "mean_phonon_energy_meV": 65, "huang_rhys_factor": 25.2, "classical_barrier_to_nonradiative_capture_eV": 0.72, "emission_peak_if_radiative_eV": 2.17, "emission_width_at_300_K_eV": 0.83}}, "ground_state": {"method": "r²SCAN", "program": "our DFT code", "energy_above_hull_meV_per_atom": 0, "magnetic_order": "none"}, "notes_on_the_results": {"notes": ["Aligned by the mean electrostatic potential, HSE06's valence-band top lies 0.82 eV below r²SCAN's, and its conduction-band bottom 0.43 eV above r²SCAN's, whose gap is 4.95 eV with the supercell's settings. These values leave out spin–orbit coupling, which hardly changes the ground state's gap. Unless it is said below, a deep level stays put while those edges move, so its depth changes by that edge's shift.", "The level (+1/−1) takes more than one electron at once (negative U), and there the charge 0 lies 0.41 eV higher.", "At a charge of +1, it has 6 O at 2.24 to 2.37 Å, where Na had 6 O at 2.49 Å. At a charge of −1, it has 6 O at 1.95 to 2.52 Å, where Na had 6 O at 2.49 Å, and one O atom has moved 1.0 Å off its site.", "At a charge of −1 the defect can capture a hole from the valence-band top, which frees 3.81 eV. The atoms then move, by 4.3 amu^½ Å in mass-weighted distance, and give 1.64 eV to phonons, so the emission peaks at 2.17 eV. Of that relaxation, 0.32 eV is the correction for the cell's size, mostly for the ions' polarisation beyond it. The motion and its forces are only those within the cell. By the forces that set off that motion, the phonons' mean energy is 65 meV, and so the Huang–Rhys factor is 25. That makes the band 0.77 eV wide at half its height in the cold, and 0.83 eV at 300 K. The two states' parabolas cross 0.72 eV up, which is the classical barrier to capture without light. Any error in HSE06's gap passes into these energies. This capture is at the level (0/−1), 3.81 eV above the valence-band top and 2.38 eV below the conduction-band bottom. That isn't among the levels above, since the state at a charge of 0 misses being stable by 0.41 eV where it comes nearest. In that state, with one unpaired electron and 77% of the atoms' spin on one As and two O, it has 6 O at 2.03 to 2.50 Å, where Na had 6 O at 2.49 Å. Stiff modes rule the phonons' mean energy, so the Huang–Rhys factor is a lower bound. The hole is taken from its band's edge, though by this method it first traps itself in this crystal, by 0.77 eV, which would lower the zero-phonon line by as much. In our tests in GaN, this method's emission peaks were 0.15 to 0.9 eV too low.", "O₂ is taken as no richer than at 1000 K and 1 bar, and all else is at 0 K. With the Fermi level less than 1.88 eV above the valence-band top its energy is below zero, so it would form until it had pushed the Fermi level back."], "on_the_method": {"known_error": "Twenty donors' levels were 0.15 eV from measured ones on average, but the seven deeper than 0.1 eV were 0.4 off and the worst 1.4; formation energies were 0.5 eV off for Schottky and Frenkel pairs, nearly all in halides, and a like calculation of neutral oxygen vacancies was 0.8 eV off."}}, "run_times": {"this_property": ["Our DFT code, HSE06 single point (36 atoms, 2×2×2 k-mesh): 71 s on 16 vCPUs (AMD EPYC).", "Our DFT code, r²SCAN single point with band energies (36 atoms, 50 k-points, bands at 4 k-points): 10 s on 16 vCPUs (AMD EPYC).", "Our DFT code, r²SCAN DFPT Γ-point phonons, permittivity and Born charges with their ground state (36 atoms, 16 k-points, further k-points of its own for the field's response): 96 s on 16 vCPUs (AMD EPYC).", "pydefect, finite-size charge corrections, 11 runs: 2 to 3 s each on 4 vCPUs, summing to 25 s.", "Its runs, timed or not, include those on the perfect crystal, and any on an element, but not those behind its hull of competing phases."]}}